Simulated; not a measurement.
{"formula": "BeTe", "space_group": "F-43m", "property": "the elastic constants, and the bulk, shear and Young's moduli", "method": {"name": "small strains, starting from the crystal as relaxed in r²SCAN", "program": "our DFT code", "run_in": "r²SCAN", "as_run": ["Our DFT code strained the relaxed crystal, in r²SCAN."], "in_general": "The cell is strained slightly along each independent direction, its atoms are relaxed, and the elastic constants are read from the stresses, in the ground state's own method and magnetic order. The moduli are Hill's means for a dense polycrystal at 0 K. They say how a perfect crystal gives at first, and nothing of when it yields or breaks. Our DFT code, VASP or ABINIT gives the forces and stresses, and our own scripts fit the constants to them. Outside our DFT code they also relax the atoms, and they correct VASP's stress for its cutoff."}, "notes": ["Our DFT code strained the relaxed crystal, in r²SCAN."], "values": {"bulk_modulus_in_GPa": 59, "shear_modulus_in_GPa": 43, "Young's_modulus_in_GPa": 103}, "structure": {"cell": {"a": 5.658}, "sites": [["Be", "4a", 0, 0, 0], ["Te", "4c", 0.25, 0.25, 0.25]], "relaxed_in": "r²SCAN", "starting_structure": "a calculated one from the Materials Project"}, "notes_on_the_results": {"notes": ["Elastic constants in GPa (atoms relaxed under strains of about 1%): C₁₁ = 101, C₁₂ = 38.3, C₄₄ = 52.3.", "A polycrystal, by Hill's mean: bulk modulus 59.3 GPa, shear modulus 42.7 GPa, Young's modulus 103 GPa, Poisson's ratio 0.21."]}, "run_times": {"this_calculation": ["Our DFT code, r²SCAN relaxation in a fixed cell for the elastic constants, 2 runs (2 atoms, 7×7×7 k-mesh, 3 steps): 22 to 24 s each on 4 vCPUs (Intel Xeon)."]}}